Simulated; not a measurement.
{"material": "amorphous SiO₂", "defect": "Mo in place of Si", "method": "These results are calculated by density functional theory, in the hybrid HSE06 unless a key names another functional. The film is modelled by 6 periodic cells, with no surface, which were chosen from 12 for a low energy, a wide gap and few dangling bonds. First the learned potential PET-MAD-S 1.6 quenched them from the melt at about 80 K/ps, with springs to keep hot anions from pairing. r²SCAN then aged each by keeping whichever of over 100 local disturbances lowered it, and r²SCAN+rVV10 relaxed it to zero stress. Plain r²SCAN then relaxed its atoms once more. Each site is a random Si atom of a cell. The film only relaxes about the defect, and isn't melted or annealed with it, so an impurity that was there during growth may be bonded otherwise. Our plane-wave PAW DFT code relaxed each charge at fixed volume and spin, first in r²SCAN (500 eV) from distorted starts and from the neighbouring charges' structures, and then in HSE06 (450 eV) from the best of those, at the k-point (¼, ¼, ¼), with Γ too for the band edges. Spin–orbit coupling and zero-point motion are left out. Charged cells have Kumagai and Oba's correction, and vertical levels that of Gake et al., both in our own code, with the film's dielectric constants from perturbation theory in r²SCAN, at Γ in one to three of its cells.", "known_error": "In our tests, mostly on vacancies, H and main-group guests in oxides and nitrides, a site's thermodynamic level in HSE06 moved by 0.05 eV in VASP at the same structures (root mean square), by 0.2 in a cell four times as large, and by 0.2 with 60% more starts, which moved a mean of six sites by 0.1. Most hardly moved, and a few by 1 eV or more. Those starts moved HSE06's vertical levels by 0.4 eV, and formation energies in both HSE06 and r²SCAN by 0.2, apart from two sites in Si₃N₄. Where we compared them, HSE06's gaps of such cells lay from about 1.5 eV under measured ones (SiO₂ and AlN) to about 1 over (Nb₂O₅), so whether a level near an edge is in a real film's gap isn't settled.", "check_against_measurements": "In HSE06, eleven vertical levels in amorphous oxides were 0.9 eV from measured absorption, photoemission and detrapping energies (root mean square), which misses our bar of 0.6, though an absorption also has the attraction that these leave out. The error in a change was 1.2 eV, against 2.1 for predicting none. HSE06's thermodynamic levels in two silicate glasses failed against redox potentials in melts: under 80% of pairs were in order, and changes were worse than predicting none. A melt compensates each charge and these cells don't, and the errors follow the defect's charge, by about 1 eV for each unit.", "warnings": ["Some of these results are doubtful; see the notes after them."], "definitions": "A level is the Fermi level at which two relaxed charges are equal in energy, whatever barrier lies between them. A vertical level keeps the atoms of its first charge, and has no attraction between electron and hole. Each method's edges are its own highest filled and lowest empty levels of the same cell with nothing added. They can be tail states, and they and the film's own traps can lie on the miscoordinated atoms that a fast quench leaves. U is the level at which a charge gains an electron less that at which it loses one. It is given only at sites where every carrier is on or beside the defect, and the spin on the Mo changes in both steps with no bond between anions made or broken, so its mean needn't be the difference of the mean levels. A carrier counts as spread if under about half of it lies in a sphere of 15 atoms' volume. So small a cell can't hold a shallow, hydrogen-like state. A state with no unpaired electron is spin-restricted. Each method has its own state of each charge, which is the lowest that it found, except that one with a spread carrier has to be 0.7 eV lower to count, and one with a carrier trapped elsewhere 0.5 eV. Charges that weren't tried can be lower, as the film itself can trap further carriers. A bond is any contact within 0.45 Å of the covalent radii's sum that no third atom bridges at over 80°. Formation energies have the Fermi level at the method's own valence edge, and exchange atoms with bcc Mo and Si. They leave out what the glass itself gained, where undoing the defect shows a gain. If the Mo held all the change, its formal valence would be the charge plus 4.", "charges_tried": ["+2", "+1", "0", "−1"], "sites": 6, "levels": [{"charges": "+2/+1", "above_valence_edge_in_hse06_ev": {"mean": 1.39, "standard_deviation": 0.33, "sites": 6}, "below_conduction_edge_in_hse06_ev": {"mean": 6.1, "standard_deviation": 0.31, "sites": 6}, "above_valence_edge_by_site_in_hse06_ev": [1.96, 1.35, 1.21, 0.95, 1.49, 1.37], "above_valence_edge_in_r2scan_ev": {"mean": 0.74, "standard_deviation": 0.33, "sites": 6}}, {"charges": "+1/0", "above_valence_edge_in_hse06_ev": {"mean": 3.32, "standard_deviation": 0.1, "sites": 6}, "below_conduction_edge_in_hse06_ev": {"mean": 4.17, "standard_deviation": 0.09, "sites": 6}, "above_valence_edge_by_site_in_hse06_ev": [3.46, 3.26, 3.22, 3.24, 3.36, 3.41], "above_valence_edge_in_r2scan_ev": {"mean": 2.61, "standard_deviation": 0.08, "sites": 6}}, {"charges": "0/−1", "above_valence_edge_in_hse06_ev": {"mean": 5.83, "standard_deviation": 0.17, "sites": 6}, "below_conduction_edge_in_hse06_ev": {"mean": 1.67, "standard_deviation": 0.18, "sites": 6}, "above_valence_edge_by_site_in_hse06_ev": [5.72, 5.88, 5.89, 5.59, 5.79, 6.09], "above_valence_edge_in_r2scan_ev": {"mean": 4.97, "standard_deviation": 0.1, "sites": 6}}], "vertical_levels": [{"from_charge": "+2", "to_charge": "+1", "above_valence_edge_in_hse06_ev": {"mean": 2.81, "standard_deviation": 0.63, "sites": 6}, "below_conduction_edge_in_hse06_ev": {"mean": 4.68, "standard_deviation": 0.6, "sites": 6}, "above_valence_edge_by_site_in_hse06_ev": [4.06, 2.58, 2.53, 2.27, 2.74, 2.69]}, {"from_charge": "+1", "to_charge": "+2", "above_valence_edge_in_hse06_ev": {"mean": -0.02, "standard_deviation": 0.28, "sites": 6}, "below_conduction_edge_in_hse06_ev": {"mean": 7.51, "standard_deviation": 0.28, "sites": 6}, "above_valence_edge_by_site_in_hse06_ev": [0.14, 0.13, -0.13, -0.54, 0.26, 0.02], "notes_on_hse06": ["At 2 of the 6 sites it lies within the valence band."]}, {"from_charge": "+1", "to_charge": "0", "above_valence_edge_in_hse06_ev": {"mean": 4.61, "standard_deviation": 0.15, "sites": 6}, "below_conduction_edge_in_hse06_ev": {"mean": 2.88, "standard_deviation": 0.13, "sites": 6}, "above_valence_edge_by_site_in_hse06_ev": [4.86, 4.48, 4.45, 4.56, 4.63, 4.68]}, {"from_charge": "0", "to_charge": "+1", "above_valence_edge_in_hse06_ev": {"mean": 2.01, "standard_deviation": 0.1, "sites": 6}, "below_conduction_edge_in_hse06_ev": {"mean": 5.48, "standard_deviation": 0.1, "sites": 6}, "above_valence_edge_by_site_in_hse06_ev": [2.07, 2.05, 2.0, 1.81, 2.06, 2.08]}, {"from_charge": "0", "to_charge": "−1", "above_valence_edge_in_hse06_ev": {"mean": 7.5, "standard_deviation": 0.24, "sites": 6}, "below_conduction_edge_in_hse06_ev": {"mean": 0.0, "standard_deviation": 0.24, "sites": 6}, "above_valence_edge_by_site_in_hse06_ev": [7.46, 7.51, 7.67, 7.13, 7.38, 7.82], "notes_on_hse06": ["At 3 of the 6 sites it lies within the conduction band."]}, {"from_charge": "−1", "to_charge": "0", "above_valence_edge_in_hse06_ev": {"mean": 4.07, "standard_deviation": 0.44, "sites": 6}, "below_conduction_edge_in_hse06_ev": {"mean": 3.42, "standard_deviation": 0.43, "sites": 6}, "above_valence_edge_by_site_in_hse06_ev": [4.22, 4.44, 4.25, 4.05, 4.24, 3.21]}], "u_by_charge_in_hse06_ev": {"+1": {"mean": 1.94, "standard_deviation": 0.26, "sites": 6}, "0": {"mean": 2.5, "standard_deviation": 0.18, "sites": 6}}, "states_in_hse06": [{"charge": "+2", "sites_where_it_is_the_lowest_of_the_charges_tried_somewhere_in_the_gap": 6, "sites_by_unpaired_electrons": {"0": 6}, "bonds_of_the_added_Mo": {"O": {"mean_number": 4.3, "mean_length_angstrom": 1.79}}, "formation_energy_in_r2scan_ev": {"mean": 1.6, "standard_deviation": 0.41, "sites": 6}}, {"charge": "+1", "sites_by_where_its_carriers_lie": {"on or beside the defect": 6}, "sites_where_it_is_the_lowest_of_the_charges_tried_somewhere_in_the_gap": 6, "sites_by_unpaired_electrons": {"1": 6}, "sites_by_element_with_most_spin": {"Mo": 6}, "spin_on_the_added_Mo_where_the_state_has_unpaired_electrons": {"mean": 0.75, "standard_deviation": 0.01, "sites": 6}, "bonds_of_the_added_Mo": {"O": {"mean_number": 4.2, "mean_length_angstrom": 1.83}}, "formation_energy_in_r2scan_ev": {"mean": 2.34, "standard_deviation": 0.28, "sites": 6}}, {"charge": "0", "sites_by_where_its_carriers_lie": {"on or beside the defect": 6}, "sites_where_it_is_the_lowest_of_the_charges_tried_somewhere_in_the_gap": 6, "sites_by_unpaired_electrons": {"2": 6}, "sites_by_element_with_most_spin": {"Mo": 6}, "spin_on_the_added_Mo_where_the_state_has_unpaired_electrons": {"mean": 1.55, "standard_deviation": 0.01, "sites": 6}, "bonds_of_the_added_Mo": {"O": {"mean_number": 4.2, "mean_length_angstrom": 1.9}}, "formation_energy_in_r2scan_ev": {"mean": 4.95, "standard_deviation": 0.34, "sites": 6}}, {"charge": "−1", "sites_by_where_its_carriers_lie": {"on or beside the defect": 6}, "sites_where_it_is_the_lowest_of_the_charges_tried_somewhere_in_the_gap": 6, "sites_by_unpaired_electrons": {"3": 5, "1": 1}, "sites_by_element_with_most_spin": {"Mo": 6}, "spin_on_the_added_Mo_where_the_state_has_unpaired_electrons": {"mean": 2.16, "standard_deviation": 0.65, "sites": 6}, "bonds_of_the_added_Mo": {"O": {"mean_number": 4.2, "mean_length_angstrom": 1.98}, "Si": {"mean_number": 0.2, "mean_length_angstrom": 2.56}}, "formation_energy_in_r2scan_ev": {"mean": 9.92, "standard_deviation": 0.34, "sites": 6}}], "film": {"cells": 6, "atoms_in_a_cell": {"O": 72, "Si": 36}, "atoms_of_all_its_cells_by_number_of_bonds_in_r2scan": {"O": {"2": 432}, "Si": {"4": 216}}, "density_in_r2scan_rvv10_g_per_cm3": 2.26, "static_dielectric_constant_in_r2scan": 3.8, "electronic_dielectric_constant_in_r2scan": 2.14, "gap_in_hse06_ev": 7.49, "gap_in_r2scan_ev": 6.37, "cells_found_to_trap_one_hole_stably_with_nothing_added_in_hse06": "2 of 6", "cells_found_to_trap_one_electron_stably_with_nothing_added_in_hse06": "1 of 6"}, "notes_on_the_results": {"warnings": ["HSE06 often shares a hole between two O in silica, as at five of our six sites of Al there, where spin resonance finds it on one."]}, "run_times": ["a batch of r²SCAN relaxations in our DFT code, 91 runs (108 atoms): 15 to 928 s each on 16 vCPUs (AMD EPYC, Intel Xeon).", "a batch of r²SCAN single points in our DFT code, 6 runs (108 atoms): 9 to 12 s each on 16 vCPUs (AMD EPYC).", "a batch of HSE06 relaxations in our DFT code, 36 runs (108 atoms): 69 to 889 s each on 16 vCPUs (AMD EPYC).", "a batch of HSE06 single points in our DFT code, 12 runs (108 atoms): 28 to 1,361 s each on 16 vCPUs (AMD EPYC)."]}